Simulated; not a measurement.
{"material": "amorphous Si₃₄Ti₇Te₅₉ oxide", "nominal_atomic_percent": {"O": 66.67, "Si": 11.33, "Te": 19.67, "Ti": 2.33}, "how_its_cells_were_made": "The learned potential PET-MAD-S 1.6 cooled 6 melts of about 100 atoms (starting temperature 3500 to 3900 K) at 77 to 85 K/ps, with its pressure corrected to DFT's, to 45% of their starting temperature, and then to 300 K in a few ps. VASP, in r²SCAN+rVV10 without spin, then relaxed each glass's atoms and volume at 0 K. Springs kept the hot anions from pairing. So fast a quench leaves more disorder than a real glass has, and the composition may really crystallise or unmix.", "cell": "Number 3 of 6. One cell's values scatter about the glass's.", "atoms_in_the_cell": {"O": 68, "Si": 12, "Te": 20, "Ti": 2}, "structure": {"method": "A learned potential's quench, last relaxed in r²SCAN+rVV10 by our DFT code.", "cubic_cell_side_angstrom": 11.405, "positions_angstrom": {"O": [[9.38, 10.44, 6.54], [2.26, 9.41, 0.78], [10.85, 0.91, 7.72], [7.05, 7.57, 9.67], [3.68, 8.68, 6.52], [4.45, 5.41, 7.55], [6.56, 3.58, 2.11], [2.9, 3.52, 10.67], [10.53, 6.49, 1.84], [3.88, 3.54, 5.52], [1.21, 2.58, 8.67], [3.65, 6.28, 5.08], [9.17, 4.01, 9.08], [7.83, 3.06, 4.25], [0.91, 8.54, 10.1], [0.53, 8.92, 2.77], [8.6, 6.27, 8.12], [7.92, 1.76, 6.7], [5.34, 11.29, 10.69], [10.56, 10.05, 8.85], [0.83, 2.19, 3.38], [1.16, 4.22, 1.68], [9.94, 0.82, 0.0], [5.78, 8.6, 4.75], [6.11, 5.1, 4.27], [0.75, 2.12, 11.35], [5.79, 3.07, 7.64], [2.73, 6.09, 0.27], [3.48, 0.96, 9.16], [1.01, 11.32, 10.26], [6.95, 8.64, 2.36], [1.8, 5.59, 9.2], [8.45, 0.19, 8.74], [5.94, 7.46, 7.25], [5.88, 0.43, 8.14], [8.38, 5.33, 2.9], [4.57, 10.26, 1.72], [10.16, 2.89, 1.77], [4.46, 7.96, 0.6], [4.55, 10.96, 5.58], [11.04, 8.66, 5.21], [8.69, 4.64, 6.31], [8.7, 8.48, 0.04], [9.89, 6.31, 10.48], [1.08, 6.56, 4.22], [10.87, 4.38, 3.78], [0.48, 11.2, 4.8], [8.02, 2.87, 11.33], [4.41, 1.04, 3.18], [7.65, 11.01, 1.06], [1.9, 4.84, 6.67], [10.15, 1.74, 4.93], [3.65, 4.92, 3.0], [6.82, 10.92, 3.91], [7.61, 5.29, 11.22], [5.29, 5.53, 0.87], [8.42, 8.86, 4.53], [3.23, 8.17, 2.92], [10.26, 0.27, 2.43], [1.75, 9.92, 8.14], [10.99, 5.76, 7.7], [3.04, 0.99, 0.52], [1.1, 2.07, 6.03], [4.48, 9.84, 8.62], [10.48, 3.37, 7.1], [10.93, 9.8, 0.51], [1.54, 7.38, 7.24], [4.7, 6.46, 9.85]], "Si": [[0.67, 9.98, 9.39], [9.79, 11.15, 7.94], [0.25, 2.28, 7.42], [0.08, 3.41, 2.56], [7.25, 4.31, 3.43], [1.19, 5.85, 7.74], [0.33, 1.4, 4.74], [7.02, 9.26, 3.86], [4.7, 11.34, 9.2], [3.6, 8.96, 1.56], [9.59, 4.92, 7.67], [4.3, 6.47, 11.4]], "Te": [[8.92, 1.28, 1.58], [0.63, 8.32, 0.8], [2.85, 8.37, 8.26], [7.22, 1.73, 8.45], [4.75, 0.66, 1.07], [1.51, 4.72, 11.09], [10.02, 10.18, 4.74], [5.54, 0.81, 4.62], [8.96, 7.66, 9.49], [2.46, 4.74, 4.7], [9.36, 4.44, 10.93], [4.78, 6.32, 3.53], [10.07, 6.13, 3.55], [5.48, 9.32, 6.59], [3.97, 3.61, 7.45], [1.46, 8.41, 4.36], [0.26, 0.28, 0.79], [6.14, 6.12, 8.53], [6.32, 3.93, 0.28], [7.1, 9.3, 0.53]], "Ti": [[2.1, 1.82, 10.17], [8.96, 2.9, 5.7]]}}, "density": {"method": "The volume that VASP's r²SCAN+rVV10 gave after the learned potential's quench.", "known_error": "It was 4% from the measured density (root mean square) in 45 oxide glasses and dense films.", "g_per_cm3": 4.56}, "thermal_conductivity": {"method": "Calculated by the harmonic theory of Allen and Feldman, in r²SCAN+rVV10 without spin, by our plane-wave PAW DFT code. That relaxed the cell's atoms again at its volume, to 0.003 eV/Å, and found its force constants by perturbation theory, at 500 eV and Γ. They were interpolated to 4×4×4 wavevectors, with the long-ranged forces of the Born charges. A mode's diffusivity sums its couplings to the others by the heat flux, and we gave that sum's delta function a Gaussian's standard deviation of 1.1 meV, which is four spacings of the lower half of the modes. The modes have Bose–Einstein statistics, and the structure is frozen at every temperature. Anharmonicity, the long free paths of sound waves, any electrons' heat and a film's interfaces are left out.", "known_error": "It usually reads low, and it failed its check on films. For about 55 bulk oxide glasses at room temperature, it gave a median 0.8 of the measured value, and 0.65 to 1.1 for eight in ten. About a quarter of those were measured as diffusivities, which we multiplied by our own heat capacities. For 19 oxide and nitride films the median was 0.8 too, but that range was 0.5 to 1.6, and it predicted the changes between one laboratory's films no better than assuming none. In–Zn and In–Ga–Zn oxides read 0.45 to 0.75, and no oxide of Hf or Zr could be checked. Other temperatures are nearly unchecked, and the cold values can be much lower still, as Si₃N₄'s was at 100 K.", "at_300_k_w_per_m_k": 0.521, "along_x_y_and_z_at_300_k_w_per_m_k": [0.543, 0.466, 0.554], "by_temperature_w_per_m_k": {"100 K": 0.293, "150 K": 0.382, "200 K": 0.443, "250 K": 0.488, "300 K": 0.521, "400 K": 0.566, "500 K": 0.593, "600 K": 0.61}}, "dielectric_response": {"method": "Perturbation theory in r²SCAN+rVV10 by our DFT code, on a shifted 2×2×2 mesh, with the ions' part from the harmonic modes at Γ. One soft mode can dominate that part in a cell.", "known_error": "These weren't themselves checked against measurements. In 356 oxide cells both constants were a median 2% above those of a method in VASP, whose static constant erred by about 25% against measured oxides. That one was 1.6 to 1.8 times too high for five of nine films with much La or Zr, and only 0.4 to 0.6 of the four highest measured constants, those of Nb₂O₅, SrTa₂O₆, LaLuO₃ and a bismuth borate.", "electronic_dielectric_constant": 3.74, "static_dielectric_constant": 12.8, "mean_born_charges_e": {"O": -2.02, "Si": 3.72, "Te": 4.18, "Ti": 4.68}}, "run_times": ["r²SCAN+rVV10 relaxation, perturbation theory with a field and Allen–Feldman sums in our DFT code (102 atoms): 476 s on 16 vCPUs (AMD EPYC)."]}